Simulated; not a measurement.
{"series": "Guests making the same hops into vacancies of amorphous W₅₀Si₂₀N₃₀, in which only the guest changes", "guest": "Al", "host": "amorphous W₅₀Si₂₀N₃₀", "what": "One Al atom on a site of W, hopping into a vacancy of that site's element beside it. A real glass needn't diffuse by vacancies, which can close up, above all when it's warm.", "method": "Plane-wave PAW DFT in our DFT code, in neutral cells at the host's own lattice, with a Gaussian smearing of 0.1 eV and no vibrational terms. r²SCAN relaxed the atoms to about 0.025 eV/Å, and ran climbing-image elastic bands to 0.06, at the one k-point (¼, ¼, ¼) and without the program's default test that a top has only one unstable direction. Its energies are single points with a search for lower electronic states, on a shifted 2×2×2 mesh, with a smooth cutoff centred on 510 eV, and are extrapolated to no smearing. PBEsol and RPBE have the same structures, scaled to the host's volume in that functional, with no relaxation or search of their own, so a very low barrier can come out negative. They start from r²SCAN's state, or for a foreign guest from V to Ni afresh, with a moment on it.", "search": "The learned potential PET-MAD-S 1.6 tried 24 random vacancies, each with up to three of its nearest like atoms. 24 stayed open at both ends of a hop with a barrier, and each took its easiest such hop. r²SCAN ran 12 of them for the host's own atom, and these are among those that it confirmed. So they aren't a fair sample of all its sites, and probably favour that atom over a guest. A guest starts from that atom's band. The potential also relaxed three bowed paths for it, and r²SCAN ran the lowest that went another way, if that was about as low. Other neighbours' hops, and the vacancy's way back round the guest, weren't tried.", "definitions": "The substitution energy is that of exchanging a host atom for the guest, with both elements as reservoirs. It and the binding count from any lower state to which the host relaxed once its atom was put back (host_settled_by_eV). A vacancy's formation energy is against its own element too. The binding is positive where the guest makes the vacancy cheaper to form. The barrier is the path's top over its start. The activation over the host's own atom is the guest's barrier, less that atom's on the same hop and less the binding. An element's reference is its crystal, relaxed in each functional: face-centred cubic Al; body-centred cubic W. A rate is (kT/h) exp(−barrier/kT), with that prefactor assumed, for a guest that is already at the start. It ignores the hop back, and so is no rate of diffusion. Neighbours lie within 0.45 Å of the sum of the two covalent radii. Charges and volumes are Bader's, and are null where the program warned of unstable basins at or beside the guest, and for Be, whose charges proved erratic. Moments are Hirshfeld's, and in a host that is otherwise no magnet a small one on the cell alone may be an artefact. atoms_near lists those within 3.6 Å of the guest, by their x, y and z from it in Å. band is at the one k-point, and gives each image's distance of the guest from its start in Å, and its energy in eV. Of the other bands, an unfinished one was usually stopped as too high, so its top is no saddle, and one to no well ends under 0.05 eV below its top. band's_warnings are the program's own codes. estimated_change_at_a_relaxed_volume_eV comes from the pressures and the bulk modulus, and isn't included in any value.", "lab_check": "This sort of host hasn't been checked. In metallic glasses, changes between guests in the main method's mean activation over the host's own atom missed those in measured activation energies of diffusion by 105% of their size.", "known_errors": "Sites differ, and one guest's barriers in one host scatter by a median 60% of their mean. A missed path leaves a barrier too high. Twice as many bowed paths from another seed moved 48 barriers by a mean of 0.000 eV (0.0% of their mean size). Going from the one k-point to the mesh moved 1309 barriers of voids and vacancies by a mean of 0.05 eV (5% of their mean size), and a 3×3×3 mesh then moved 16 voids' barriers by a mean of 0.02 eV (1% of their mean size). VASP's r²SCAN, on the same structures, differed from 23 barriers by a mean of 0.005 eV (0.5% of their mean size). The test of a top's order left 13 voids' barriers unchanged, 12 of them in metallic glasses. Three more, in trial cells of nitrides, gave no comparison, as the repeat found a lower start. No larger cell was tried.", "note": "These cells have only 0.4 to 0.9 N beside each Si, against 2.2 to 3.2 in our W–Si–N glasses with more N. So fast a quench may leave too few Si–N bonds, and the effect on these values is untested.", "the_host": {"cells": "3 periodic cells with no surface, chosen from four or five for a low energy and no strong Bragg peak, though so small a cell can be partly ordered or demixed. Learned potentials quenched them from the melt (NEP89, under 1 GPa, at about 8 and 30 K/ps; PET-MAD-S 1.6 at about 200 K/ps), with springs to keep hot anions from pairing. The learned PET-MAD-S 1.6 annealed each briefly and kept whichever of 340 or more local disturbances, swaps of unlike atoms among them, lowered it, and r²SCAN relaxed it to about zero stress. Such a glass can still settle further, and a deposited film can be more porous, less pure or crystalline.", "atoms_in_a_cell": {"N": 33, "Si": 22, "W": 55}, "in_r²SCAN_without_spin": {"density_g_cm3": 13.04, "one_cell's_rough_bulk_modulus_GPa": 250, "states_at_the_Fermi_level_per_eV_and_atom": 0.35, "mean_Bader_charges_e": {"N": -1.6, "Si": 0.22, "W": 0.87}}}, "over_the_hops": {"on_W_sites": {"substitution_energy_eV": {"count": 4, "mean": {"r²SCAN": -0.37, "PBEsol": -0.15, "RPBE": -0.3}, "r²SCAN's_range": [-1.48, 0.23], "r²SCAN's_standard_error": 0.38, "methods'_agreement_beyond_0.05_eV": {"on_each_member's_sign": {"agree": 2, "disagree": 2}, "on_each_pair's_order": {"agree": 5, "disagree": 0, "too_close_to_tell": 1}}}, "binding_to_the_vacancy_eV": {"count": 2, "mean": {"r²SCAN": 0.29, "PBEsol": 0.19, "RPBE": 0.32}, "r²SCAN's_range": [0.24, 0.34], "r²SCAN's_standard_error": 0.05, "methods'_agreement_beyond_0.05_eV": {"on_each_member's_sign": {"agree": 2, "disagree": 0}, "on_each_pair's_order": {"agree": 0, "disagree": 0, "too_close_to_tell": 1}}}, "barrier_eV": {"count": 3, "mean": {"r²SCAN": 0.85, "PBEsol": 0.73, "RPBE": 0.71}, "r²SCAN's_range": [0.66, 1.17], "r²SCAN's_standard_error": 0.16, "methods'_agreement_beyond_0.05_eV": {"on_each_member's_sign": {"agree": 3, "disagree": 0}, "on_each_pair's_order": {"agree": 2, "disagree": 1}}}, "activation_over_the_host's_own_atom_eV": {"count": 2, "mean": {"r²SCAN": -1.25, "PBEsol": -1.32, "RPBE": -1.25}, "r²SCAN's_range": [-1.33, -1.17], "r²SCAN's_standard_error": 0.08, "methods'_agreement_beyond_0.05_eV": {"on_each_member's_sign": {"agree": 2, "disagree": 0}, "on_each_pair's_order": {"agree": 0, "disagree": 0, "too_close_to_tell": 1}}}}}, "hops": [{"hop": 1, "cell": 1, "between_sites_of": "W", "no_barrier": "The guest hardly rests at its start, as its path rises by under 0.05 eV, on the band or in the single points.", "no_binding": "The pair falls from its start with hardly any barrier, so that is no resting place.", "substitution_energy_eV": {"r²SCAN": -0.16, "PBEsol": 0.07, "RPBE": -0.22}, "barrier_of_the_host's_own_atom_eV": {"r²SCAN": 0.62, "PBEsol": 0.72, "RPBE": 0.6}, "vacancy's_formation_energy_with_no_guest_eV": {"r²SCAN": 0.87, "PBEsol": 1.11, "RPBE": 0.58}, "in_r²SCAN": {"with_no_vacancy": {"distance_from_the_site_Å": 0.3, "neighbours": {"N": {"count": 3, "shortest_Å": 1.94, "mean_Å": 2.1}, "Si": {"count": 1, "shortest_Å": 2.49, "mean_Å": 2.49}, "W": {"count": 4, "shortest_Å": 2.56, "mean_Å": 2.79}}, "charge_e": 2.22, "volume_Å³": 4.9, "moment_μB": 0.0}, "at_the_start": {"neighbours": {"N": {"count": 4, "shortest_Å": 1.94, "mean_Å": 2.05}, "Si": {"count": 2, "shortest_Å": 2.53, "mean_Å": 2.64}, "W": {"count": 3, "shortest_Å": 2.89, "mean_Å": 2.99}}, "charge_e": 2.4, "volume_Å³": 4.7, "moment_μB": 0.0, "atoms_near": "N -0.17 1.62 -1.06; N 0.81 -1.07 1.41; N -1.91 -0.14 -0.39; N 2.29 0.46 -0.15; Si 0.97 -1.34 -1.91; Si 2.40 -1.17 0.66; W -1.53 -2.24 -1.00; W -2.12 1.99 -0.43; Si 0.23 1.12 -2.73; W 1.91 2.47 -0.01; N 2.20 -2.10 -0.87; N -0.61 -3.14 0.63; W -3.27 -0.58 0.97; N -1.01 1.87 2.80; W 2.68 0.72 -2.20"}}}, {"hop": 2, "cell": 2, "between_sites_of": "W", "barrier_eV": {"r²SCAN": 1.17, "PBEsol": 0.84, "RPBE": 1.13}, "end_over_start_eV": {"r²SCAN": -0.34, "PBEsol": -0.62, "RPBE": -0.21}, "substitution_energy_eV": {"r²SCAN": 0.23, "PBEsol": 0.3, "RPBE": 0.22}, "binding_to_the_vacancy_eV": {"r²SCAN": 0.34, "PBEsol": 0.26, "RPBE": 0.31}, "activation_over_the_host's_own_atom_eV": {"r²SCAN": -1.33, "PBEsol": -1.35, "RPBE": -1.27}, "barrier_of_the_host's_own_atom_eV": {"r²SCAN": 2.16, "PBEsol": 1.92, "RPBE": 2.09}, "vacancy's_formation_energy_with_no_guest_eV": {"r²SCAN": 1.07, "PBEsol": 1.34, "RPBE": 0.92}, "log10_of_the_hop's_rate_per_s": {"100 °C": {"r²SCAN": -3.0, "PBEsol": 1.6, "RPBE": -2.3, "spread": 4.6}, "400 °C": {"r²SCAN": 4.4, "PBEsol": 6.9, "RPBE": 4.7, "spread": 2.5}}, "in_r²SCAN": {"with_no_vacancy": {"distance_from_the_site_Å": 0.3, "neighbours": {"N": {"count": 1, "shortest_Å": 1.87, "mean_Å": 1.87}, "Si": {"count": 3, "shortest_Å": 2.58, "mean_Å": 2.61}, "W": {"count": 6, "shortest_Å": 2.61, "mean_Å": 2.92}}, "charge_e": 2.1, "volume_Å³": 5.2, "moment_μB": 0.0}, "at_the_start": {"neighbours": {"N": {"count": 1, "shortest_Å": 1.86, "mean_Å": 1.86}, "Si": {"count": 3, "shortest_Å": 2.63, "mean_Å": 2.63}, "W": {"count": 6, "shortest_Å": 2.66, "mean_Å": 2.94}}, "charge_e": 2.09, "volume_Å³": 5.6, "moment_μB": 0.0}, "at_the_top": {"neighbours": {"N": {"count": 1, "shortest_Å": 1.9, "mean_Å": 1.9}, "Si": {"count": 2, "shortest_Å": 2.53, "mean_Å": 2.6}, "W": {"count": 4, "shortest_Å": 2.67, "mean_Å": 2.89}}, "charge_e": 2.04, "volume_Å³": 6.7, "moment_μB": 0.0, "atoms_near": "N 1.68 -0.12 0.89; Si -0.46 -2.23 -1.10; N -1.61 0.50 -1.98; Si -1.77 -0.03 1.99; W -2.28 1.37 -0.21; Si 2.70 -0.46 -0.52; W 1.56 1.99 1.24; Si -0.83 2.07 1.90; W -2.50 -1.55 0.23; W -0.14 3.09 -0.45; N 2.60 -2.25 -0.67; W 1.56 -1.87 -2.54; Si -0.79 -3.20 1.42"}, "moving_most_across_the_top": "Si, 2.7 Å from the guest", "at_the_end": {"neighbours": {"N": {"count": 2, "shortest_Å": 1.94, "mean_Å": 1.97}, "W": {"count": 9, "shortest_Å": 2.62, "mean_Å": 2.91}}, "charge_e": 2.12, "volume_Å³": 5.6, "moment_μB": 0.0}, "jump_Å": 3.57, "neighbours_left_behind": 9, "other_atoms_that_moved_over_1_Å": ["Si 2.3"], "band": [[0.0, 0.0], [0.3, 0.25], [1.1, 0.86], [1.5, 1.23], [2.1, 0.98], [2.6, 0.36], [3.2, -0.2], [3.4, -0.39], [3.4, -0.23], [3.6, -0.27]], "band's_warnings": ["neb_end_point"], "other_bands'_tops_eV": ["1.23"], "moved_with_spin": false, "rise_in_the_cell's_pressure_from_start_to_top_GPa": -1.09, "estimated_change_at_a_relaxed_volume_eV": {"barrier": -0.04}}, "notes_on_the_results": {"doubts": ["At the end, a host atom lies over 1 Å from its place in the hop of the host's own atom."]}}, {"hop": 3, "cell": 2, "between_sites_of": "W", "no_binding": "Beside the vacancy the guest led to an arrangement that is lower for the host's own atom too, and that gain would count as binding.", "doubts": ["Some of these results are doubtful; see the notes after them."], "barrier_eV": {"r²SCAN": 0.72, "PBEsol": 0.69, "RPBE": 0.46}, "end_over_start_eV": {"r²SCAN": 0.52, "PBEsol": 0.39, "RPBE": 0.2}, "substitution_energy_eV": {"r²SCAN": -1.48, "PBEsol": -1.07, "RPBE": -1.22}, "barrier_of_the_host's_own_atom_eV": {"r²SCAN": 0.49, "PBEsol": 0.6, "RPBE": 0.44}, "log10_of_the_hop's_rate_per_s": {"100 °C": {"r²SCAN": 3.1, "PBEsol": 3.5, "RPBE": 6.7, "spread": 3.6}, "400 °C": {"r²SCAN": 7.7, "PBEsol": 7.9, "RPBE": 9.7, "spread": 2.0}}, "in_r²SCAN": {"with_no_vacancy": {"distance_from_the_site_Å": 0.4, "neighbours": {"N": {"count": 4, "shortest_Å": 1.85, "mean_Å": 1.9}, "W": {"count": 6, "shortest_Å": 2.78, "mean_Å": 3.01}}, "charge_e": 2.49, "volume_Å³": 3.8, "moment_μB": 0.0}, "at_the_start": {"neighbours": {"N": {"count": 3, "shortest_Å": 1.81, "mean_Å": 1.86}, "W": {"count": 5, "shortest_Å": 2.67, "mean_Å": 2.94}}, "charge_e": 2.38, "volume_Å³": 4.8, "moment_μB": 0.0, "atoms_near": "N 1.60 -0.81 -0.23; N -1.10 1.49 -0.09; N -0.90 -1.58 -0.59; W -1.58 0.99 1.91; W 0.88 -2.68 -0.29; N 0.14 0.56 -2.78; W -1.49 -1.98 1.41; W -1.07 -1.08 -2.75; W 0.03 3.20 0.33; Si 2.21 2.13 1.19; N 0.78 -2.19 -2.35; Si -3.48 -0.37 0.34"}, "at_the_top": {"neighbours": {"N": {"count": 2, "shortest_Å": 1.85, "mean_Å": 2.0}, "Si": {"count": 1, "shortest_Å": 2.66, "mean_Å": 2.66}, "W": {"count": 4, "shortest_Å": 2.6, "mean_Å": 2.83}}, "charge_e": 2.05, "volume_Å³": 6.7, "moment_μB": 0.0}, "moving_most_across_the_top": "Si, 2.7 Å from the guest", "at_the_end": {"neighbours": {"N": {"count": 2, "shortest_Å": 1.86, "mean_Å": 1.98}, "Si": {"count": 1, "shortest_Å": 2.73, "mean_Å": 2.73}, "W": {"count": 5, "shortest_Å": 2.63, "mean_Å": 2.87}}, "charge_e": 1.94, "volume_Å³": 7.2, "moment_μB": 0.0}, "jump_Å": 2.06, "neighbours_left_behind": 5, "other_atoms_that_moved_over_1_Å": ["Si 1.5"], "band": [[0.0, 0.0], [0.5, 0.29], [1.1, 0.52], [1.5, 0.48], [1.8, 0.56], [2.1, 0.64], [2.2, 0.75], [2.2, 0.67], [2.2, 0.64], [2.1, 0.63], [2.1, 0.59]], "other_bands'_tops_eV": ["0.79"], "moved_with_spin": false, "rise_in_the_cell's_pressure_from_start_to_top_GPa": 0.55, "estimated_change_at_a_relaxed_volume_eV": {"barrier": 0.01}}, "notes_on_the_results": {"doubts": ["The motion across the top is chiefly that of other atoms, so the barrier of the hopping atom's own step may differ.", "At the start, a host atom lies over 1 Å from its place in the hop of the host's own atom."]}}, {"hop": 4, "cell": 3, "between_sites_of": "W", "barrier_eV": {"r²SCAN": 0.66, "PBEsol": 0.65, "RPBE": 0.54}, "end_over_start_eV": {"r²SCAN": -0.13, "PBEsol": -0.13, "RPBE": -0.04}, "substitution_energy_eV": {"r²SCAN": -0.06, "PBEsol": 0.07, "RPBE": 0.02}, "binding_to_the_vacancy_eV": {"r²SCAN": 0.24, "PBEsol": 0.12, "RPBE": 0.33}, "activation_over_the_host's_own_atom_eV": {"r²SCAN": -1.17, "PBEsol": -1.29, "RPBE": -1.24}, "barrier_of_the_host's_own_atom_eV": {"r²SCAN": 1.58, "PBEsol": 1.82, "RPBE": 1.44}, "vacancy's_formation_energy_with_no_guest_eV": {"PBEsol": 1.72, "RPBE": 1.43}, "log10_of_the_hop's_rate_per_s": {"100 °C": {"r²SCAN": 4.0, "PBEsol": 4.1, "RPBE": 5.6, "spread": 1.6}, "400 °C": {"r²SCAN": 8.2, "PBEsol": 8.3, "RPBE": 9.1, "spread": 0.9}}, "in_r²SCAN": {"with_no_vacancy": {"distance_from_the_site_Å": 0.2, "neighbours": {"N": {"count": 2, "shortest_Å": 1.9, "mean_Å": 2.05}, "Si": {"count": 2, "shortest_Å": 2.53, "mean_Å": 2.63}, "W": {"count": 7, "shortest_Å": 2.82, "mean_Å": 2.94}}, "charge_e": 2.17, "volume_Å³": 5.1, "moment_μB": 0.0}, "at_the_start": {"neighbours": {"N": {"count": 2, "shortest_Å": 1.9, "mean_Å": 2.09}, "Si": {"count": 2, "shortest_Å": 2.68, "mean_Å": 2.72}, "W": {"count": 6, "shortest_Å": 2.71, "mean_Å": 2.88}}, "charge_e": 1.96, "volume_Å³": 6.4, "moment_μB": 0.0, "atoms_near": "N -0.19 -0.08 -1.89; N 1.56 -1.61 0.38; Si -1.40 1.06 2.02; W 2.56 0.16 0.89; Si -2.54 1.04 -0.34; W -2.37 -1.12 0.92; W -0.17 -2.73 0.52; W 1.66 0.66 -2.23; Si 1.37 2.48 -0.51; W 0.27 -0.64 2.83; W -0.29 -1.92 -2.59; N -2.14 1.58 -2.01"}, "at_the_top": {"neighbours": {"Si": {"count": 3, "shortest_Å": 2.47, "mean_Å": 2.59}, "W": {"count": 4, "shortest_Å": 2.69, "mean_Å": 2.91}}, "charge_e": 1.59, "volume_Å³": 9.1, "moment_μB": 0.0, "atoms_near": "Si -1.65 -0.13 1.83; Si 1.16 1.69 -1.48; N -0.33 -1.12 -2.33; W 2.45 -1.00 0.49; Si -2.63 -0.12 -0.83; W 0.16 -1.76 2.37; W -2.22 1.89 0.57; W 1.50 -0.47 -2.60; N 1.52 -2.77 0.01; W -2.49 -2.22 0.55; W 0.31 3.34 0.79; N -2.40 0.43 -2.51; W 2.59 2.04 1.19; N -1.17 3.29 -0.61"}, "moving_most_across_the_top": "the guest", "at_the_end": {"neighbours": {"N": {"count": 1, "shortest_Å": 2.04, "mean_Å": 2.04}, "Si": {"count": 1, "shortest_Å": 2.43, "mean_Å": 2.43}, "W": {"count": 8, "shortest_Å": 2.72, "mean_Å": 2.92}}, "charge_e": 1.83, "volume_Å³": 7.2, "moment_μB": 0.0}, "jump_Å": 3.3, "neighbours_left_behind": 8, "other_atoms_that_moved_over_1_Å": [], "band": [[0.0, 0.0], [0.3, 0.14], [0.7, 0.39], [1.2, 0.67], [1.7, 0.39], [2.1, 0.16], [2.2, 0.14], [2.3, 0.04], [2.6, 0.05], [2.9, -0.06], [3.3, -0.23]], "moved_with_spin": false, "rise_in_the_cell's_pressure_from_start_to_top_GPa": 0.32, "estimated_change_at_a_relaxed_volume_eV": {"barrier": 0.0}}}], "run_times": ["r²SCAN relaxations and elastic bands in our DFT code, for a hop into a vacancy, 4 runs (109 atoms): 31 to 70 s each on one H200.", "searches for lower electronic states, and single points in r²SCAN, PBEsol and RPBE, in our DFT code, 8 runs (109 to 110 atoms): 724 to 2,543 s each on 16 vCPUs (AMD EPYC, Intel Xeon).", "a search for paths on the learned potential PET-MAD-S 1.6, 4 runs (109 atoms): 468 to 1,045 s each on 4 vCPUs (AMD EPYC).", "r²SCAN relaxations and elastic bands in our DFT code, for a hop into a vacancy, 4 runs (109 atoms): 579 to 3,522 s each on 16 vCPUs (AMD EPYC, Intel Xeon).", "searches for lower electronic states, and single points in r²SCAN, PBEsol and RPBE, in our DFT code, 7 runs (109 to 110 atoms): 29 to 99 s each on one H200.", "r²SCAN relaxations in our DFT code, of a guest on the host's site, 4 runs (110 atoms): 211 to 318 s each on 8 vCPUs (AMD EPYC, Intel Xeon).", "r²SCAN relaxation of an element's crystal in our DFT code, 2 runs (1 atoms): 6 to 9 s each on 8 vCPUs (AMD EPYC).", "PBEsol relaxation of an element's crystal in our DFT code, 2 runs (1 atoms): 5 to 7 s each on 8 vCPUs (AMD EPYC).", "RPBE relaxation of an element's crystal in our DFT code, 2 runs (1 atoms): 6 to 8 s each on 8 vCPUs (AMD EPYC)."]}